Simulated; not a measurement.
{"formula": "Ti2V2Mo3", "space_group": "R-3m", "property": "Bader charges", "method": {"name": "r²SCAN, with Bader's analysis of the density", "program": "our DFT code", "known_error": "In our tests on over 100 crystals, our DFT code's and VASP's mean charges of an element differed by 0.01 e in the median, and by about 0.3 e at most, in perchlorates, where our DFT code's match a calculation with all the electrons."}, "notes": ["Sites are numbered by element in the order of the structure's list, and are given only where an element's atoms differ by 0.05 e or more.", "A Bader charge is not an oxidation state: in a salt it's usually smaller, and in an alloy it also counts how the atoms share the space.", "Our own script averages the atoms' charges, and gives any maximum of the density on a bond between two like atoms of a non-metal or metalloid to those atoms.", "Electrons between the atoms, as in an electride, count as an atom's unless the density has a maximum there.", "The remaining notes are on the crystal's structure and ground state.", "r²SCAN can give a metal moments that are too large, or that the real one lacks, and can choose the wrong order."], "structure": {"cell": {"a": 4.387, "c": 19.275}, "sites": [["Ti", "6c", 0, 0, 0.4258], ["V", "6c", 0, 0, 0.2872], ["Mo", "3a", 0, 0, 0], ["Mo", "6c", 0, 0, 0.1457]], "relaxed_in": "r²SCAN", "starting_structure": "a calculated one from the Alexandria database"}, "values": {"mean_charges_e": {"Ti": 1.07, "V": 0.32, "Mo": -0.93}, "charges_of_unlike_sites_e": {"Mo1": -1.15, "Mo2": -0.81}, "mean_basin_volumes_Å3": {"Ti": 10.8, "V": 12.8, "Mo": 20.0}}, "ground_state": {"method": "r²SCAN", "program": "our DFT code", "energy_above_hull_meV_per_atom": 38, "magnetic_order": "ferromagnetic"}, "run_times": {"this_property": ["Our DFT code, r²SCAN single point with Bader charges (7 atoms, 864 k-points, spin-polarised): 83 s on 4 vCPUs (Intel Xeon)."]}}